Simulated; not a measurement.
{"kind": "the pinning of a ferroelectric domain wall by a point defect", "material": "AlN", "phase": "wurtzite (P6₃mc), whose non-polar parent has flat hexagonal layers. That phase is assumed, and needn't be the stable one, nor switch in practice", "condition": "on its own relaxed lattice", "wall": "180° wall on (21-30), an IDB* with a kink every 2½ cells, whose step moves those kinks", "defect": "Sc in place of Al paired with O in place of N, with a charge of +1", "site": "at (0.333, 0.667, 0) and (−0.333, 0.333, 0) of the non-polar parent's cell", "method": "Plane-wave PAW DFT at 0 K, with no applied field and no zero-point energy, in our DFT code, whose builds are named with the runs below. The main method is r²SCAN+rVV10, on whose forces the structures were relaxed. The periodic cell has 216 sites and two walls, and is 27 Å long. Its vectors are held at the clean cell's, midway through a step. The defect repeats every 8.2 Å along the wall, one to 82 Å², and every energy is for that area. A uniform background balances its charge, with no correction. Its images make a charged sheet, whose field can attract a wall that is more polarisable than a domain. One wall was put at 8 places, 1.0 Å apart. At each, the defect began on its own site, wherever the switching had carried that, and its diffusion wasn't searched. Deep in a domain the defect lies 8.6 Å or more from either wall. Each time DFT relaxed it, the learned potential PET-MAD then relaxed 11 shaken copies, and DFT tried the lowest other forms that it found, and those from the wall's other places, if any. A wall's stated distance leaves out any slide or lean of under a fifth of a step. At its lowest place, the host's moves and any empty site count from a clean cell whose wall lies only about there, which can shift them by 0.1 Å or more. A climbing elastic band joins each place to the next. It began on the clean wall's path, and on another too where PET-MAD found a lower one from other orders of the moving rows. The values in r²SCAN, PBEsol, LDA and HSE06 are single points on the main method's structures, stretched to each one's own lattice, which tend to agree better than separate relaxations would. Our DFT code's energies are on a shifted 2×2×1 k-mesh, at a cutoff of 540 eV (510 in HSE06). Its search for lower electronic states was on for each of those points, which were closed shells, without spin.", "numerical_checks": "For 55 cases in AlN, GaN and ZnO, a cell of 1.5 or 2 times the area, with longer columns, changed 54 bindings by 0.012 eV on average (7% of their mean size, and 0.15 eV at most, though some under 0.04 eV rose by half or more), and one by 0.22 eV, or 46% (GaN's N vacancy with a charge of +3, which took another form in the wider cell). But the barrier through the defect, less the clean wall's, fell in 46 of the 47 that have one, on average by about 100% of its mean size, and in nine enough to change its sign. For three defects in PbTiO₃, at 2.25 times the area, those two changes were 27% and 87%. For six at HfO₂'s Pbca wall, at twice the area, they were 7% and 104%, and for a charged vacancy the second changed sign. At another of HfO₂'s (010) walls three bindings fell by 8 to 38%, most for a charged vacancy that had held the wall partway through a step. So barriers, and such bindings, hold only for the cell that is named. Other walls of fluorites, and the niobates, hadn't been compared so. In 16 cases VASP's bindings on the same structures differed by 4% on average. Three times as many shaken copies changed none of 15 defects in AlN, HfO₂ and PbTiO₃ by over 1 meV, but shakes can miss a lower form altogether. Only fluorites can have had such starts, and the method says if they did. ", "series": ["The 180° wall on (21-30), an IDB* with a kink every 2½ cells, whose step moves those kinks, in AlN, on its own relaxed lattice, with a defect at (0.333, 0.667, 0) and (−0.333, 0.333, 0) of the non-polar parent's cell, in a supercell of 216 sites, changing the defect", "The 180° wall on (21-30), an IDB* with a kink every 2½ cells, whose step moves those kinks, in AlN, with Sc in place of Al paired with O in place of N, with a charge of +1, at (0.333, 0.667, 0) and (−0.333, 0.333, 0) of the non-polar parent's cell, changing the cell's width"], "lab_check": "No measured barrier or binding energy was found, nor any directly measured wall energy, so those are unchecked. The main method met five of six marks on walls' structure and gap, which were set beforehand. At GaN's (10-10) wall one domain's Ga layers lie 7.5 pm along c from the other's N layers, against a measured 8 ± 1 (7% less), and the wall expands by 4.7 pm, against 0 ± 4, which is the miss (1.7% of the planes' spacing; Labat et al., doi:10.1021/acsnano.5b03857). That plane is lower than (11-20), as is seen. The gap there is unchanged within 0.4%, where luminescence suggests a fall of 0.55% (arXiv:1607.04036). That met its mark only barely, so small changes of a gap shouldn't be trusted. In GaN with 31% Sc, the steps between facing columns are 2% larger for the metals, and 15% smaller for N, than those imaged in a film that its authors modelled at that share (arXiv:2312.08645).", "frame": "The wall lies in the xy plane, with the domain A above it and B below, and a step moves it upwards, so that B grows. From the non-polar parent, A's cations are shifted against its anions towards +x, and B's towards −x, and at a 90° wall both towards +z as well. A row is a line of atoms along x.", "meanings": "The binding energy is how far the lowest of the wall's places lies below the defect deep in the domain that it prefers. It's about zero or negative for a defect that repels the wall. The highest climb is the largest rise from any place to a later one as the wall passes, where steps beyond those calculated are taken to have the clean barrier.", "binding_energy_eV": {"r²SCAN+rVV10": 0.185, "r²SCAN": 0.176, "PBEsol": 0.195, "LDA": 0.204, "HSE06": 0.187}, "energy_deep_in_B_less_that_deep_in_A_eV": {"r²SCAN+rVV10": 0.0, "r²SCAN": 0.0, "PBEsol": 0.0, "LDA": 0.0, "HSE06": 0.0}, "clean_wall's_barrier_eV": {"r²SCAN+rVV10": 1.025, "r²SCAN": 1.027, "PBEsol": 0.94, "LDA": 0.976, "HSE06": 1.011}, "highest_climb_to_pass_the_defect_upwards_and_downwards_eV": {"r²SCAN+rVV10": [1.271, 1.269], "r²SCAN": [1.264, 1.263], "PBEsol": [1.178, 1.182], "LDA": [1.227, 1.227], "HSE06": [1.251, 1.252]}, "agreement": "The methods agree on the sign of the defect's binding energy to the wall, and span 14% of the largest value. The methods agree on the sign of the highest climb to pass the defect, in the harder direction, less the clean wall's barrier, and span 6% of the largest value.", "as_the_wall_passes": {"states": ["defect deep in A", "wall 3.6 Å below the pair's middle", "top of band 1", "wall 2.5 Å below the pair's middle", "top of band 2", "wall 1.5 Å below the pair's middle", "top of band 3", "wall 0.5 Å below the pair's middle", "top of band 4", "wall 0.5 Å above the pair's middle", "top of band 5", "wall 1.5 Å above the pair's middle", "top of band 6", "wall 2.5 Å above the pair's middle", "top of band 7", "wall 3.6 Å above the pair's middle", "defect deep in B"], "energies_eV": {"r²SCAN+rVV10": [0.0, 0.038, 1.055, 0.037, 1.084, -0.074, 0.802, -0.181, 0.82, -0.185, 0.599, -0.114, 0.98, 0.036, 1.086, 0.032, 0.0], "r²SCAN": [0.0, 0.038, 1.057, 0.037, 1.087, -0.074, 0.812, -0.172, 0.832, -0.176, 0.617, -0.105, 0.988, 0.035, 1.088, 0.031, 0.0], "PBEsol": [0.0, 0.035, 0.97, 0.036, 0.986, -0.083, 0.71, -0.184, 0.732, -0.195, 0.521, -0.13, 0.872, 0.019, 0.983, 0.021, 0.0], "LDA": [0.0, 0.036, 1.006, 0.037, 1.024, -0.081, 0.753, -0.193, 0.758, -0.204, 0.535, -0.139, 0.902, 0.023, 1.024, 0.024, 0.0], "HSE06": [0.0, 0.038, 1.044, 0.039, 1.065, -0.087, 0.767, -0.182, 0.807, -0.187, 0.594, -0.116, 0.965, 0.029, 1.064, 0.027, 0.0]}}, "in_r²SCAN+rVV10": {"clean_wall_energy_mJ_per_m2": 292, "single_domain": {"lattice_Å": {"a": 3.104, "c": 4.973}, "change_of_polarisation_as_the_wall_passes_by_Berry_phases_µC_per_cm2": 269.7}, "deep_in_A": {"Sc in place of Al": {"distances_to_the_nearest_counter_ions_Å": [2.01, 2.02, 2.06, 2.1, 2.9], "Bader_charge": 1.9}, "O in place of N": {"distances_to_the_nearest_counter_ions_Å": [1.9, 1.9, 1.93, 2.1, 3.22], "Bader_charge": -1.72}, "from_the_first_part_to_the_second_Å": [-0.59, -0.65, -1.9], "furthest_move_of_a_host_atom": "N, by 0.15 Å"}, "deep_in_B": {"Sc in place of Al": {"distances_to_the_nearest_counter_ions_Å": [2.01, 2.02, 2.06, 2.1, 2.9], "Bader_charge": 1.9}, "O in place of N": {"distances_to_the_nearest_counter_ions_Å": [1.9, 1.9, 1.93, 2.1, 3.22], "Bader_charge": -1.72}, "from_the_first_part_to_the_second_Å": [0.59, -0.65, -1.9], "furthest_move_of_a_host_atom": "N, by 0.15 Å"}, "at_the_lowest_of_the_wall's_places": {"Sc in place of Al": {"distances_to_the_nearest_counter_ions_Å": [1.99, 2.0, 2.09, 2.11, 2.74], "Bader_charge": 1.91}, "O in place of N": {"distances_to_the_nearest_counter_ions_Å": [1.87, 1.87, 1.98, 2.09, 3.14], "Bader_charge": -1.72}, "from_the_first_part_to_the_second_Å": [0.17, -0.66, -1.98], "furthest_move_of_a_host_atom": "N, by 0.17 Å"}}, "from_the_last_filled_level_to_the_first_empty_one_on_the_k-mesh_deep_in_A_deep_in_B_and_at_the_lowest_place_eV": {"about": "The charged sheet bends the bands across this cell, which can narrow these by 1 eV or more, and in a squat cell its images can widen them. So they're neither the crystal's gap nor a lone defect's level.", "r²SCAN+rVV10": [4.29, 4.3, 3.93], "HSE06": [5.32, 5.32, 4.95], "with_the_walls_and_no_defect": {"r²SCAN+rVV10": 5.59, "HSE06": 6.35}}, "structure_in_r²SCAN+rVV10": {"about": "The atoms within 3.9 Å of the first-named part of the defect at the lowest of the wall's places, in Å from it.", "atoms": ["Sc 0.000 0.000 0.000", "N -0.400 1.903 0.412", "N -0.424 -1.259 1.497", "O 0.172 -0.662 -1.979", "N 2.111 -0.014 -0.018", "N -2.741 0.004 0.015", "Al 2.137 -0.601 -1.772", "Al -2.312 1.806 0.395", "Al -2.298 -1.209 1.428", "Al 0.212 -2.952 1.108", "Al 0.226 2.368 2.099", "Al 0.218 -0.596 3.131", "Al 2.691 1.727 0.376", "Al -0.481 3.020 -1.063", "Al 2.702 -1.178 1.364", "Al -0.477 -2.405 -2.131", "Al -0.472 0.617 -3.184", "Al -2.964 -0.594 -1.771", "N 0.117 -3.455 -0.732", "N 0.125 2.325 -2.717", "N -0.377 1.168 3.415", "N 2.115 2.341 2.047", "N 2.114 -0.589 3.058", "N 2.128 -2.931 1.058", "N -2.340 -2.327 -2.068"]}, "run_times": ["r²SCAN+rVV10 relaxation of the unit cell in our DFT code, with starts or steps proposed by the learned potential PET-MAD, and its Berry phases (4 atoms): 26 s on 8 vCPUs (AMD EPYC).", "r²SCAN+rVV10 relaxations and elastic bands of a clean wall in our DFT code, with starts or steps proposed by the learned potential PET-MAD (108 atoms): 710 s on 8 vCPUs (AMD EPYC).", "r²SCAN+rVV10 single points in our DFT code, with a search for lower electronic states, 3 runs (108 to 216 atoms): 142 to 1,723 s each on 8 vCPUs (AMD EPYC).", "r²SCAN+rVV10 relaxations and elastic bands of the clean wall in the defect's cell, in our DFT code, with starts or steps proposed by the learned potential PET-MAD (216 atoms): 2,170 s on 16 vCPUs (AMD EPYC).", "r²SCAN+rVV10 relaxations of the defect with the wall at one place, in our DFT code, with starts or steps proposed by the learned potential PET-MAD, 10 runs (216 atoms): 138 to 234 s each on 8 vCPUs (AMD EPYC).", "r²SCAN+rVV10 relaxations in our DFT code, where the defect's forms at the wall's places differed, from each other's: 6 s on 8 vCPUs (AMD EPYC).", "r²SCAN+rVV10 elastic bands of one step of the wall, in our DFT code, with starts or steps proposed by the learned potential PET-MAD, 7 runs (216 atoms): 840 to 1,877 s each on 8 vCPUs (AMD EPYC).", "r²SCAN relaxation of the unit cell in our DFT code, with starts or steps proposed by the learned potential PET-MAD, and its Berry phases (4 atoms): 22 s on 8 vCPUs (AMD EPYC).", "r²SCAN single points in our DFT code, with a search for lower electronic states, 2 runs (216 atoms): 356 to 1,445 s each on 8 vCPUs (AMD EPYC).", "PBEsol relaxation of the unit cell in our DFT code, with starts or steps proposed by the learned potential PET-MAD, and its Berry phases (4 atoms): 20 s on 8 vCPUs (AMD EPYC).", "PBEsol single points in our DFT code, with a search for lower electronic states, 2 runs (216 atoms): 223 to 468 s each on 8 vCPUs (AMD EPYC).", "LDA relaxation of the unit cell in our DFT code, with starts or steps proposed by the learned potential PET-MAD, and its Berry phases (4 atoms): 17 s on 8 vCPUs (AMD EPYC).", "LDA single points in our DFT code, with a search for lower electronic states, 2 runs (216 atoms): 212 to 375 s each on 8 vCPUs (AMD EPYC).", "HSE06 relaxation of the unit cell in our DFT code, with starts or steps proposed by the learned potential PET-MAD (4 atoms): 19 s on 8 vCPUs (AMD EPYC).", "HSE06 single points in our DFT code, with a search for lower electronic states, 2 runs (216 atoms): 95 to 187 s each on one H200."]}